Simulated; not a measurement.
{"formula": "CuCoTeO6", "space_group": "Pc", "property": "magnetic ground state among collinear orders", "method": {"name": "r²SCAN+U (U = 3 eV on Cu and 2.3 eV on Co)", "program": "dft", "known_error": "It can choose the wrong order, or give one to a crystal that really has none, and on three antiferromagnets of divalent Cu in our tests, r²SCAN with a U made the strongest coupling 1.3 to 1.9 times the measured one. Its competing phases and elements may have used one too. Put on one zero, their energies agreed within 0.13 meV per atom in nine of ten, but about one magnetic run in fifty ended in another state."}, "notes": ["The moments are spins alone, and a site's is that within a sphere whose radius is about 0.4 of its atom's shortest bond.", "A label such as O2 counts that element's sites, in the structure's order.", "The values with spin–orbit coupling rest on a further run, with no atom moved and the spins started along c. All the others leave it out.", "In our tests on ten oxides and oxychlorides of divalent Cu, the gap in r²SCAN with a U missed measured ones by 0.4 eV on average, and was from 1.0 too narrow to 0.4 too wide.", "Where Cu is beyond divalent, the gap and the moments can be false: r²SCAN with a U gave both to LaCuO₃, whose films are paramagnetic metals (Wang et al., arXiv:2504.07369, 2025)."], "caution": "Some of these results are doubtful; see the notes after them.", "structure": {"cell": {"a": 4.483, "b": 4.499, "c": 9.971, "beta": 116.65}, "sites": [["Cu", "2a", 0, 0.2505, 0], ["Co", "2a", 0.3321, 0.2498, 0.3322], ["Te", "2a", 0.6651, 0.2497, 0.6665], ["O", "2a", 0.0247, 0.0516, 0.8297], ["O", "2a", 0.3017, 0.4363, 0.498], ["O", "2a", 0.3648, 0.0586, 0.169], ["O", "2a", 0.6257, 0.4419, 0.83], ["O", "2a", 0.6877, 0.0587, 0.4983], ["O", "2a", 0.9697, 0.4421, 0.1691]], "relaxed_in": "r²SCAN+U (U = 3 eV on Cu and 2.3 eV on Co)", "starting_structure": "a calculated one from the Alexandria database"}, "values": {"magnetic_order": "antiferromagnetic", "kind_of_order_is_decided_in_this_method": true, "net_moment_μB_per_formula_unit": 0.0, "site_moments_μB": {"Cu": [1.04, -1.04], "O2": [0.1, -0.1], "O5": [0.09, -0.09], "O6": [0.11, -0.11], "O3": [0.12, -0.12], "O4": [0.13, -0.13], "O1": [0.12, -0.12]}, "with_spin_orbit": {"sizes_of_spin_moments_μB": {"Cu": 1.03}}, "without_it_on_the_same_k_points": {"sizes_of_spin_moments_μB": {"Cu": 1.04}}, "list_of_orders": [{"order": "parallel spins", "energy_meV_per_magnetic_atom": 0}, {"order": "spins opposed in all of the Cu–Cu pairs at 4.44 Å, none at 4.55 Å and half at 5.47 Å", "energy_meV_per_magnetic_atom": 10.8}, {"order": "the ground state's order (spins opposed in none of the Cu–Cu pairs at 4.44 Å, all at 4.55 Å and half at 5.47 Å)", "energy_meV_per_magnetic_atom": 14.1}, {"order": "spins opposed in half of the Cu–Cu pairs at 4.44 Å, none at 4.55 Å and 1/4 at 5.47 Å", "energy_meV_per_magnetic_atom": 25}]}, "ground_state": {"method": "r²SCAN+U", "program": "dft", "energy_above_hull_meV_per_atom": 52}, "notes_on_the_results": {"notes": ["By their coarse meshes of k-points, the list's energies can be several meV off.", "The crystal's structure is within 0.1 Å of space group P4_2nm.", "The crystal's relaxation began in space group P4_2nm with 18 atoms in the primitive cell, and didn't keep that symmetry.", "Spins are parallel out to 4.48 Å, and opposed in all of the Cu–Cu pairs at 4.50 Å and in half at 5.47 Å. The spins form (010) layers 2.3 Å apart, two up and two down. In the usual tetragonal axes of the undistorted crystal, they are (100) layers.", "This is the lowest state found from 15 collinear starts. The list's distances and energies, per Cu, are from rougher runs with fewer k-points, on the structure relaxed from parallel spins. With the two compared states relaxed and with the full k-points, this state lies 14.5 meV per Cu below parallel spins. The list leaves out further states, from +46 up.", "This order ends lower than in the list, after a relaxation that strains the crystal by up to 1.1% and shifts atoms by up to 0.11 Å.", "A run that starts from free atoms' orbitals, with high parallel spins, ends instead in a metal with moments of 3.0 μB. That lies 57 meV per atom above the lowest state that a search of the orbitals finds, with both on a starting guess that a learned potential had relaxed and DFT hadn't."]}}